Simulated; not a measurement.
{"formula": "BaPa2S6", "space_group": "P-31m", "property": "refractive index and optical absorption", "method": {"name": "r²SCAN+rVV10 by independent particles, moved to HSE06's gap, without excitons, local fields, phonons or spin–orbit coupling", "program": "dft", "known_error": "In our tests on 54 crystals with direct gaps over 1.2 eV, it missed the refractive index measured below the gap by 3% on average, while Abbe numbers were about a quarter too high, and absorption near the edge was often only half the measured."}, "notes": ["If p, d or f levels of Pa form a band edge, spin–orbit coupling mixes them, which can brighten a weak or forbidden transition, though not one that parity forbids, and can shrink the spread between polarisations. r²SCAN+rVV10 misplaces the f levels of Pa, so the transitions from or to them are unreliable.", "The onsets share the error of HSE06's gap. In our three tests on gaps that end in an empty f level, HSE06 without spin–orbit coupling lay 0 to 1.1 eV above the measured optical gap.", "The remaining notes are on the crystal's structure and ground state.", "Few compounds of Pa have been made, so a missing competing phase is likelier than usual.", "The gap in r²SCAN+rVV10 is typically 20 to 30% too narrow, by our tests.", "With spin–orbit coupling a gap in r²SCAN+rVV10 is usually too narrow, so it needn't be nearer the real one than the gap without."], "caution": "Some of these results are doubtful; see the notes after them.", "values": {"refractive_index_at_long_wavelengths": 2.38, "electronic_permittivity": 5.66, "refractive_index_at_589_nm": 2.57, "refractive_index_at_589_nm_by_polarisation": {"across c": 2.66, "along c": 2.39}, "birefringence_at_long_wavelengths": 0.197, "birefringence_at_589_nm": 0.271, "abbe_number": 7.9, "onset_of_direct_absorption_at_1_per_μm_eV": 2.97, "onset_above_band_gap_eV": 0.07, "onset_of_direct_absorption_at_10_per_μm_eV": 3.17, "direct_absorption_at_589_nm_per_μm": 0, "efficiency_of_an_ideal_solar_cell_0.5_μm_thick_by_direct_absorption_percent": 4.9}, "structure": {"cell": {"a": 7.009, "c": 6.358}, "sites": [["Ba", "1a", 0, 0, 0], ["Pa", "2d", "1/3", "2/3", 0.5], ["S", "6k", 0.38, 0, 0.2692]], "relaxed_in": "r²SCAN+rVV10", "starting_structure": "a calculated one from the Open Quantum Materials Database"}, "ground_state": {"method": "r²SCAN+rVV10", "program": "dft", "energy_above_hull_meV_per_atom": 18, "magnetic_order": "none"}, "notes_on_the_results": {"notes": ["Every transition is moved up by 0.80 eV, which makes the least direct gap 2.90 eV, as in HSE06. That is also its band gap.", "The transition across r²SCAN+rVV10's least direct gap, at Γ, is weak: its Kane energy 2|p|²/m is 0.41 eV, as a mean over polarisations (0.61 across c and 0.00 along c). That is summed over the 3 transitions within about 0.03 eV of the lowest. The first transition at that point whose mean Kane energy is 1 eV or more lies 0.56 eV higher.", "Some polarisation reaches 1 per μm at 2.94 eV, and at 3.11 eV all of them do, a spread of 0.17 eV. By axis, it is first reached at 2.94 eV across c and 3.11 eV along c.", "Up to 10 eV, the mean ε₂, smoothed by 0.1 eV, has peaks of 6.8 at 3.4 eV, 7.1 at 5.8 eV, 6.5 at 6.4 eV and 5.1 at 9.1 eV.", "Sunlight (AM1.5G) offers 2.4 mA/cm² above the band gap of 2.90 eV, of which a film 500 nm thick on a mirror, with no reflection at its front, absorbs 2.0. With only the radiative loss of a perfect absorber with that gap, a film's efficiency would be 4.9%.", "Spin–orbit coupling, which is left out, narrows the least direct gap by 0.08 eV, and may move the onsets by as much.", "The remaining notes are on the crystal's structure and ground state.", "Another structure of this formula, one built by analogy with a form of Pa₂SnS₆, in space group C2/c, lies 15 meV per atom below the crystal."]}, "run_times": {"this_property": ["HSE06 single point with band energies (9 atoms, 4×4×4 k-mesh, bands at 3 k-points): 49 s on 16 vCPUs (AMD EPYC).", "r²SCAN+rVV10 single point with independent-particle optics (9 atoms, 80 k-points, 113 bands, k·p interpolation between the k-points): 65 s on 4 vCPUs (Intel Xeon).", "r²SCAN+rVV10 single point with independent-particle optics (9 atoms, 80 k-points, 1 k-point for the optics, 47 empty bands): 34 s on 4 vCPUs (Intel Xeon).", "Together these used 20 vCPU-minutes."]}}